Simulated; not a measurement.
{"formula": "La6Ir3O", "space_group": "Cmc2_1", "property": "Bader charges", "method": {"name": "r²SCAN, with Bader's analysis of the density", "program": "our DFT code", "known_error": "In our tests on over 100 crystals, our DFT code's and VASP's mean charges of an element differed by 0.01 e in the median, and by about 0.3 e at most, in perchlorates, where our DFT code's match a calculation with all the electrons."}, "notes": ["Sites are numbered by element in the order of the structure's list, and are given only where an element's atoms differ by 0.05 e or more.", "A Bader charge is not an oxidation state: in a salt it's usually smaller, and in an alloy it also counts how the atoms share the space.", "Our own script averages the atoms' charges, and gives any maximum of the density on a bond between two like atoms of a non-metal or metalloid to those atoms.", "Electrons between the atoms, as in an electride, count as an atom's unless the density has a maximum there.", "The values leave out spin–orbit coupling."], "values": {"mean_charges_e": {"La": 1.34, "Ir": -2.21, "O": -1.42}, "charges_of_unlike_sites_e": {"La1": 1.46, "La2": 1.38, "La3": 1.39, "La4": 1.21}, "mean_basin_volumes_Å3": {"La": 25.7, "Ir": 37.5, "O": 16.3}}, "structure": {"cell": {"a": 11.343, "b": 14.436, "c": 6.913}, "sites": [["La", "4a", 0, 0.0512, 0], ["La", "4a", 0, 0.2132, 0.4935], ["La", "8b", 0.1587, 0.2762, 0.9688], ["La", "8b", 0.1655, 0.4723, 0.4756], ["Ir", "4a", 0, 0.3913, 0.7515], ["Ir", "8b", 0.1776, 0.108, 0.7039], ["O", "4a", 0, 0.2031, 0.1382]], "relaxed_in": "r²SCAN", "starting_structure": "a calculated one from the Alexandria database"}, "ground_state": {"method": "r²SCAN", "program": "our DFT code", "energy_above_hull_meV_per_atom": 19, "magnetic_order": "none"}, "run_times": {"this_property": ["Our DFT code, r²SCAN single point with Bader charges (20 atoms, 180 k-points): 57 s on 16 vCPUs (AMD EPYC)."]}}